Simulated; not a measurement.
{"formula": "Na5Tb4Si4O16F", "space_group": "I-4", "property": "Raman spectrum", "method": {"name": "harmonic modes at Γ, from force constants, Born charges and Raman tensors by perturbation theory in r²SCAN, with Placzek's formula for a powder's areas at 532 nm and 300 K, off resonance", "program": "Our DFT code, with our own scripts for the modes, their symmetries and their areas", "known_error": "In our tests on 40 insulators, half of 110 measured Raman lines were met within 1.4%, and nine in ten within 7%; the line of largest area was the one that is measured strongest in 8 of 10 crystals (whose spectra we took from memory), and no efficiency was set against a measured one."}, "notes": ["Strongest means of largest area. Widths aren't calculated, and a narrow line may stand taller.", "Only a few kinds of bond are examined in naming a mode's motion, so it may also stretch others.", "Our tests of these vibrations against measurement had no crystal with a partly filled 4f shell in the core.", "Stability away from Γ wasn't calculated.", "The remaining notes are on the crystal's structure and ground state.", "Tb is calculated as trivalent, with its 4f electrons held in the core, so their moment and levels are left out. Its PAW file is pslibrary's, regenerated with an added f projector that was set by agreement with VASP.", "Tb's filled 4f level can really lie above the anions' bands, and narrow the gap greatly.", "The gap in r²SCAN is usually too narrow, unless a real 4f level lies inside it."], "values": {"lines_allowed_by_symmetry": 65, "strongest_line_cm-1": 855, "strongest_line_percent_of_area": 25, "strongest_line_efficiency_1e-9_per_cm_per_sr": 29, "total_efficiency_1e-9_per_cm_per_sr": 110, "lines": [{"frequency_cm-1": 83, "symmetry": "B", "area_percent_of_strongest": 2, "kinetic_energy_and_motion": "Na 59%, Tb 24%"}, {"frequency_cm-1": 86, "symmetry": "E", "area_percent_of_strongest": 16, "kinetic_energy_and_motion": "Tb 68%, O 25%"}, {"frequency_cm-1": 100, "symmetry": "B", "area_percent_of_strongest": "<1", "kinetic_energy_and_motion": "Na 84%"}, {"frequency_cm-1": 102, "symmetry": "A", "area_percent_of_strongest": 1, "kinetic_energy_and_motion": "Tb 58%, O 37%"}, {"frequency_cm-1": 110, "symmetry": "A", "area_percent_of_strongest": 1, "kinetic_energy_and_motion": "Tb 82%"}, {"frequency_cm-1": 113, "symmetry": "E", "area_percent_of_strongest": "<1", "kinetic_energy_and_motion": "Na 90%"}, {"frequency_cm-1": 113, "symmetry": "B", "area_percent_of_strongest": "<1", "kinetic_energy_and_motion": "Tb 48%, Na 38%"}, {"frequency_cm-1": 123, "symmetry": "A", "area_percent_of_strongest": 1, "kinetic_energy_and_motion": "O 49%, Tb 33%, Na 16%"}, {"frequency_cm-1": 129, "symmetry": "E", "area_percent_of_strongest": "<1", "kinetic_energy_and_motion": "Tb 45%, Na 37%"}, {"frequency_cm-1": 140, "symmetry": "B", "area_percent_of_strongest": 2, "kinetic_energy_and_motion": "O 61%, F 23%; turns SiO₄ groups"}, {"frequency_cm-1": 151, "symmetry": "A", "area_percent_of_strongest": 4, "kinetic_energy_and_motion": "Na 72%, O 23%"}, {"frequency_cm-1": 153, "symmetry": "E", "area_percent_of_strongest": 2, "kinetic_energy_and_motion": "Na 45%, O 27%, Tb 23%"}, {"frequency_cm-1": 155, "symmetry": "B", "area_percent_of_strongest": 4, "kinetic_energy_and_motion": "Tb 43%, Na 41%"}, {"frequency_cm-1": 158, "symmetry": "A", "area_percent_of_strongest": "<1", "kinetic_energy_and_motion": "Tb 68%, Na 17%"}, {"frequency_cm-1": 170, "symmetry": "E", "area_percent_of_strongest": 1, "kinetic_energy_and_motion": "Na 56%, O 22%"}, {"frequency_cm-1": 174, "symmetry": "E", "area_percent_of_strongest": 1, "kinetic_energy_and_motion": "O 46%, Na 34%, Tb 15%"}, {"frequency_cm-1": 175, "symmetry": "B", "area_percent_of_strongest": "<1", "kinetic_energy_and_motion": "O 47%, Na 33%"}, {"frequency_cm-1": 176, "symmetry": "A", "area_percent_of_strongest": "<1", "kinetic_energy_and_motion": "Na 77%"}, {"frequency_cm-1": 181, "symmetry": "A", "area_percent_of_strongest": 3, "kinetic_energy_and_motion": "O 78%"}, {"frequency_cm-1": 195, "symmetry": "B", "area_percent_of_strongest": "<1", "kinetic_energy_and_motion": "O 66%, Tb 23%; stretches Tb–O"}, {"frequency_cm-1": 199, "symmetry": "E", "area_percent_of_strongest": "<1", "kinetic_energy_and_motion": "Na 55%, Tb 19%, O 16%"}, {"frequency_cm-1": 210, "symmetry": "E", "area_percent_of_strongest": 1, "kinetic_energy_and_motion": "O 43%, Tb 22%, Na 21%"}, {"frequency_cm-1": 218, "symmetry": "A", "area_percent_of_strongest": 4, "kinetic_energy_and_motion": "O 41%, Na 36%, Si 18%"}, {"frequency_cm-1": 222, "symmetry": "B", "area_percent_of_strongest": 4, "kinetic_energy_and_motion": "Na 62%, O 21%"}, {"frequency_cm-1": 225, "symmetry": "B", "area_percent_of_strongest": "<1", "kinetic_energy_and_motion": "Tb 35%, O 33%, Na 30%"}, {"frequency_cm-1": 228, "symmetry": "E", "area_percent_of_strongest": 2, "kinetic_energy_and_motion": "O 52%, Na 25%"}, {"frequency_cm-1": 233, "symmetry": "E", "area_percent_of_strongest": 2, "kinetic_energy_and_motion": "O 55%, Na 17%"}, {"frequency_cm-1": 235, "symmetry": "B", "area_percent_of_strongest": 3, "kinetic_energy_and_motion": "O 46%, Na 20%, Si 16%"}, {"frequency_cm-1": 237, "symmetry": "A", "area_percent_of_strongest": 6, "kinetic_energy_and_motion": "O 47%, Na 40%"}, {"frequency_cm-1": 248, "symmetry": "A", "area_percent_of_strongest": 7, "kinetic_energy_and_motion": "O 70%, Si 20%"}, {"frequency_cm-1": 265, "symmetry": "A", "area_percent_of_strongest": 3, "kinetic_energy_and_motion": "O 62%, Na 18%, Si 17%; shifts SiO₄ groups"}, {"frequency_cm-1": 267, "symmetry": "B", "area_percent_of_strongest": "<1", "kinetic_energy_and_motion": "F 53%, O 35%"}, {"frequency_cm-1": 276, "symmetry": "B", "area_percent_of_strongest": 4, "kinetic_energy_and_motion": "O 85%; turns SiO₄ groups"}, {"frequency_cm-1": 278, "symmetry": "E", "area_percent_of_strongest": 6, "kinetic_energy_and_motion": "O 73%; stretches Tb–O"}, {"frequency_cm-1": 305, "symmetry": "E", "area_percent_of_strongest": 35, "kinetic_energy_and_motion": "O 87%; turns SiO₄ groups"}, {"frequency_cm-1": 309, "symmetry": "A", "area_percent_of_strongest": 19, "kinetic_energy_and_motion": "O 79%; turns SiO₄ groups"}, {"frequency_cm-1": 317, "symmetry": "E", "area_percent_of_strongest": 3, "kinetic_energy_and_motion": "F 61%, O 29%"}, {"frequency_cm-1": 320, "symmetry": "B", "area_percent_of_strongest": "<1", "kinetic_energy_and_motion": "O 67%, Si 29%; shifts SiO₄ groups"}, {"frequency_cm-1": 381, "symmetry": "B", "area_percent_of_strongest": 1, "kinetic_energy_and_motion": "O 94%; bends SiO₄ groups"}, {"frequency_cm-1": 386, "symmetry": "A", "area_percent_of_strongest": 3, "kinetic_energy_and_motion": "O 97%; bends SiO₄ groups"}, {"frequency_cm-1": 392, "symmetry": "E", "area_percent_of_strongest": 31, "kinetic_energy_and_motion": "O 95%; bends SiO₄ groups"}, {"frequency_cm-1": 413, "symmetry": "B", "area_percent_of_strongest": 16, "kinetic_energy_and_motion": "O 93%; bends SiO₄ groups"}, {"frequency_cm-1": 416, "symmetry": "A", "area_percent_of_strongest": 7, "kinetic_energy_and_motion": "O 98%; bends SiO₄ groups"}, {"frequency_cm-1": 440, "symmetry": "E", "area_percent_of_strongest": "<1", "kinetic_energy_and_motion": "O 87%; bends SiO₄ groups"}, {"frequency_cm-1": 493, "symmetry": "B", "area_percent_of_strongest": 3, "kinetic_energy_and_motion": "O 67%, Si 32%; bends SiO₄ groups"}, {"frequency_cm-1": 497, "symmetry": "A", "area_percent_of_strongest": "<1", "kinetic_energy_and_motion": "O 72%, Si 27%; bends SiO₄ groups"}, {"frequency_cm-1": 506, "symmetry": "E", "area_percent_of_strongest": 2, "kinetic_energy_and_motion": "O 70%, Si 29%; bends SiO₄ groups"}, {"frequency_cm-1": 519, "symmetry": "A", "area_percent_of_strongest": 2, "kinetic_energy_and_motion": "O 74%, Si 25%; bends SiO₄ groups"}, {"frequency_cm-1": 522, "symmetry": "B", "area_percent_of_strongest": 3, "kinetic_energy_and_motion": "O 68%, Si 30%; bends SiO₄ groups"}, {"frequency_cm-1": 536, "symmetry": "E", "area_percent_of_strongest": 5, "kinetic_energy_and_motion": "O 74%, Si 25%; bends SiO₄ groups"}, {"frequency_cm-1": 545, "symmetry": "A", "area_percent_of_strongest": 16, "kinetic_energy_and_motion": "O 76%, Si 23%; bends SiO₄ groups"}, {"frequency_cm-1": 567, "symmetry": "E", "area_percent_of_strongest": 1, "kinetic_energy_and_motion": "O 86%; bends SiO₄ groups"}, {"frequency_cm-1": 568, "symmetry": "B", "area_percent_of_strongest": "<1", "kinetic_energy_and_motion": "O 89%; bends SiO₄ groups"}, {"frequency_cm-1": 855, "symmetry": "A", "area_percent_of_strongest": 100, "kinetic_energy_and_motion": "O 88%; stretches Si–O"}, {"frequency_cm-1": 858, "symmetry": "B", "area_percent_of_strongest": 2, "kinetic_energy_and_motion": "O 91%; stretches Si–O"}, {"frequency_cm-1": 865, "symmetry": "E", "area_percent_of_strongest": "<1", "kinetic_energy_and_motion": "O 91%; stretches Si–O"}, {"frequency_cm-1": 901, "symmetry": "E", "area_percent_of_strongest": 7, "kinetic_energy_and_motion": "O 65%, Si 35%; stretches Si–O antisymmetrically"}, {"frequency_cm-1": 908, "symmetry": "A", "area_percent_of_strongest": 11, "kinetic_energy_and_motion": "O 67%, Si 33%; stretches Si–O antisymmetrically"}, {"frequency_cm-1": 909, "symmetry": "B", "area_percent_of_strongest": 3, "kinetic_energy_and_motion": "O 59%, Si 41%; stretches Si–O antisymmetrically"}, {"frequency_cm-1": 925, "symmetry": "A", "area_percent_of_strongest": "<1", "kinetic_energy_and_motion": "O 58%, Si 42%; stretches Si–O antisymmetrically"}, {"frequency_cm-1": 931, "symmetry": "B", "area_percent_of_strongest": 2, "kinetic_energy_and_motion": "O 58%, Si 42%; stretches Si–O antisymmetrically"}, {"frequency_cm-1": 931, "symmetry": "E", "area_percent_of_strongest": 17, "kinetic_energy_and_motion": "O 57%, Si 43%; stretches Si–O antisymmetrically"}, {"frequency_cm-1": 964, "symmetry": "E", "area_percent_of_strongest": 1, "kinetic_energy_and_motion": "O 59%, Si 41%; stretches Si–O antisymmetrically"}, {"frequency_cm-1": 973, "symmetry": "B", "area_percent_of_strongest": 12, "kinetic_energy_and_motion": "O 61%, Si 38%; stretches Si–O antisymmetrically"}, {"frequency_cm-1": 975, "symmetry": "A", "area_percent_of_strongest": 6, "kinetic_energy_and_motion": "O 58%, Si 42%; stretches Si–O antisymmetrically"}], "optical_modes_by_where_symmetry_allows_them": {"Raman": "21A", "Raman and infrared": "22B + 22E"}, "mean_electronic_permittivity": 2.97}, "structure": {"cell": {"a": 11.59, "c": 5.411}, "sites": [["Na", "2a", 0, 0, 0], ["Na", "8g", 0.0891, 0.3945, 0.4889], ["Tb", "8g", 0.1157, 0.8177, 0.4761], ["Si", "8g", 0.1036, 0.2471, 0.9891], ["O", "8g", 0.0339, 0.208, 0.7416], ["O", "8g", 0.0486, 0.1853, 0.2313], ["O", "8g", 0.1092, 0.3869, 0.0191], ["O", "8g", 0.2032, 0.7644, 0.0657], ["F", "2b", 0, 0, 0.5]], "relaxed_in": "r²SCAN", "starting_structure": "a calculated one from the Materials Project"}, "ground_state": {"method": "r²SCAN", "program": "our DFT code", "energy_above_hull_meV_per_atom": 0, "magnetic_order_without_4f_moments": "none"}, "notes_on_the_results": {"notes": ["In the vibration at 855 cm⁻¹, with the largest move of an atom taken as 0.1 Å, the first-order changes of length include +0.01 to +0.13 Å for Si–O (1.62 to 1.64 Å long), −0.05 to 0.00 Å for Tb–O (2.27 to 2.52 Å long, and changing most at 2.32) and −0.10 to 0.00 Å for Na–O (2.34 to 2.64 Å long, and changing most at 2.35).", "For the three strongest lines, the sites with at least 15% of the kinetic energy are: O4 (50%), O2 (17%) and O3 (15%) in the A line at 855 cm⁻¹; O4 (48%) and O1 (27%) in the E line at 305 cm⁻¹; O2 (34%), O1 (28%) and O3 (22%) in the E line at 392 cm⁻¹. An element's sites are numbered in the structure's order.", "Polar modes are given at their transverse frequencies, with only the Raman area that is scattered within about 15 cm⁻¹ of those. Their longitudinal and oblique waves scatter at other frequencies, up to 1038 cm⁻¹, and are left out of the lines, the total and the shares."]}, "run_times": {"this_property": ["Our DFT code, r²SCAN DFPT Γ-point phonons, permittivity and Born charges with their ground state (30 atoms, 24 k-points): 7.2 min on 16 vCPUs (AMD EPYC).", "Our DFT code, r²SCAN DFPT Raman tensors and χ⁽²⁾ with their ground state (30 atoms, 3×3×3 k-mesh, 4×4×4 k-mesh for the field's response in a reduced basis): 27 min on 16 vCPUs (Intel Xeon).", "Together these used 9.1 vCPU-hours."]}}